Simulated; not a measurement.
{"film": "amorphous InGaZnO₄ (cooled at 270 K/ps)", "defect": "a proton", "series": "Protons in whole cells of amorphous In–Ga–Zn oxides, from film to film", "method": "Plane-wave PAW DFT in our DFT code, at the one k-point (¼, ¼, ¼) and at the film's own fixed lattice. r²SCAN found the structures, with the middle of a smooth cutoff at 330 eV in the searches and then at 540 eV. HSE06, DD-PBE0 and HISS are single points at those structures, at 510 eV. DD-PBE0 has 1/ε∞ = 0.279 of exact exchange, by the film's calculated ε∞, and HISS is a double range-separated hybrid. An even number of electrons was relaxed without spin, and then tested for a lower magnetic state in r²SCAN, but not in the hybrids. \"HSE06, relaxed\" has each structure converged again in HSE06. The search alone was at the k-point (½, ½, ½). A site is named by the metals about its O in the perfect film. The proton was relaxed from three starts on every O, and from more on the lower ones, with no anneal of the film. The hydride was relaxed in holes throughout the cell, and again about the lowest. A minimum or a hop wasn't kept if its atoms that move over 0.5 Å are 20 or more, and form a chain across the cell, and so join their own images. A glass can relax for good when it's disturbed. So at low or limiting minima the defect was undone and the film relaxed, and any gain of over 0.05 eV was added back there, and at each minimum that is nearer to that film than to the first. That test can miss a gain, so a low site may still owe some of its depth to one. It can also find a gain that a form hadn't taken, which puts that form too high. At −1, H was also searched throughout the cell as a hydroxyl beside two electrons that metals trap, mostly by drawing two metals together as the O between them made way. That search was at (¼, ¼, ¼), and passed over any form whose undoing left the glass itself lower. Each such form has its own correction for images. It had no hops, so how fast it arises is unknown. The table's energies are r²SCAN single points at 540 eV on the search's structures. An O's lowest minimum may also be one that the search for hops came upon, and the low sites were searched hardest. The cell's lowest were relaxed again at 540 eV. A linear fit of ours, of the hybrids' energies to interatomic distances, then picked any further minima of charge +1 that a hybrid might put under the lowest, and up to three of those were converged too. One was passed over if it lay in another relaxed film, or if its own or a neighbour's undoing showed a gain in r²SCAN, or by that fit one of over half its depth in a hybrid. No value is the fit's. A formation energy has the Fermi level at the same method's conduction edge, with the atoms at rest, counts O from ½O₂ and H from ½H₂, and has Kumagai and Oba's correction for a charge's images, as the mean over the cell's converged structures at that charge. The level is the Fermi level at which the lowest forms that were found at the two charges tie, wherever they lie in the cell. It's counted from that edge, so one in the gap is negative. Lengths, charges and harmonic wavenumbers are r²SCAN's. In, Ga and Zn count as bonded to O within 2.65, 2.35 and 2.5 Å, and to H within 2.45, 2.2 and 2.25. A bond to O is broken or made if it passes that by 0.15 Å on both sides.", "film's_making": "The film is modelled by 8 cubic, periodic and stoichiometric cells of 168 atoms, with no surface and no hydrogen of their own. A learned potential cooled each from a melt, at 270 K/ps from 1,900 to 700 K, at no pressure. r²SCAN relaxed the cells to zero pressure, though a cube keeps a shear stress of about 1 GPa, and aged them: it put a vacancy (neutral, and +2) or a proton at each O, or a hydride beside each metal atom, relaxed, undid that and relaxed again, and kept any form that was over 0.04 eV lower with no O–O or metal–metal bond. A wider search can still find lower ones. A sputtered or ALD film isn't made so, and its structure may differ.", "known_errors": "In six cells of different compositions, r²SCAN's search for the proton went on with more starts at every O and about 70% more hops, which lowered the lowest site in one, by 0.06 eV. An anneal by a learned potential, of 32 ps at up to 900 K, then led to a deeper site in two, by 0.12 and 0.18 eV (9 and 15% of the long-range barrier), or in all six, by up to 0.5, if changes that span the cell count. None of those cells was of lowered density. Some of a site's depth in a hybrid may be a gain of the film's that r²SCAN lacks. The remaining tests were of defects at single sites in such films. Forms in five compositions were relaxed again in cells eight times as large, in r²SCAN at the lower cutoff and with no new search. Some bare vacancies then gave their electrons to the band, and fell by 0.4 to 1.5 eV (30% of r²SCAN's gap or more), so the small cell can hold forms that a film wouldn't. They were all three neutral ones whose filled level lay within 0.3 eV of the conduction edge, three of 13 from there to 0.7, and seven of nine at +1 within 0.6, but none of 13 deeper forms. With electrons kept at the defect, 39 levels moved by 0.05 eV (root mean square; 4% of that gap), and 81 formation energies by 0.06, but 20 others, in which more than five atoms move over 0.5 Å, by 0.18 (15%). At the same structures, 16 r²SCAN levels differed in VASP by 0.04 eV, and 40 formation energies by 0.07 (root mean squares; 3 and 5% of the gap). From each method's conduction edge, 29 levels lay on average 0.57 eV higher in r²SCAN than in the RPA with G₀W₀'s edge, and 0.40 higher in HSE06 (19 and 14% of G₀W₀'s gap). DD-PBE0's and HISS's differed from the RPA's by 2 and 5% of it (root mean squares), though their gaps are 17% wider. Those tests were made before the hydroxyl was searched at −1. With about twice the starts its energy stayed within 0.05 eV at 17 of 24 sites, fell at six, by up to 0.3 eV (about 25% of r²SCAN's gap), and rose at one, by 0.4. A site then also starts from the whole cell's other minima, which lowered about one in eight, by a median of 0.3 eV and up to 1.2. Others may be missed by as much. In cells eight times as large, 20 forms with two electrons trapped beside one H were relaxed again too. Five of the nine whose filled level lay over r²SCAN's conduction edge or within 0.3 eV of it gave them to the band, but none of 11 deeper ones. With their electrons kept, their levels moved by 0.05 eV (root mean square; 3% of r²SCAN's gap). With the hydroxyl, 13 r²SCAN levels differed in VASP by 0.02 eV (2% of the gap), and 11 lay on average 0.57 eV over the RPA's, HSE06's 0.36 over, DD-PBE0's 0.04 under and HISS's 0.06 over (19, 12, 1 and 2% of G₀W₀'s gap). The correction for images puts its whole charge at the H, which by a model of two point charges lowers its level by about 0.02 eV.", "lab_check": "We found no measured thermodynamic level or formation energy of this defect in an amorphous film, so those and their trends with composition are unchecked. r²SCAN and HSE06 make H a shallow donor in crystalline ZnO, In₂O₃ and β-Ga₂O₃, as H or muonium is observed to be, while DD-PBE0 and HISS put its (+1/−1) level 0.3 eV under β-Ga₂O₃'s conduction edge. In dense amorphous InGaZnO₄ each method makes the lowest H⁺ stabler than the lowest H⁻ up to the conduction edge, in all eight cells, and in HSE06 no neutral atom was stable at any of 58 sites, as measured carriers and muons imply. A hydroxyl beside two trapped electrons, which was searched after that check, is stabler than the cell's lowest H⁺ at the edge in one of them in DD-PBE0 and HISS, and in none in r²SCAN or HSE06. With no bar set, H⁻'s filled level there (at the 50 or so sites where it stood out from the valence band) was on average 27% shallower in HSE06 than a measured state that grows with H but may be OH's, and 3 to 6% deeper in HISS and DD-PBE0. Five of hydrogen's harmonic wavenumbers in crystalline ZnO and In₂O₃ were 5.3% from measured ones in r²SCAN (root mean square, with the stretches' anharmonicity taken out), which just misses our bar of 5%. HSE06's gap of amorphous InGaZnO₄ is 21% under measured ones, and DD-PBE0's and HISS's are 8 to 9% over.", "cell": {"name": "cell 7", "atoms": "In24 Ga24 Zn24 O96", "side_Å": 12.9, "film's_density_g/cm³": 5.75, "defects_per_cm³": "5e+20"}, "table_in_r²SCAN": {"columns": "the O and its metals; and at its lowest minimum, H's distances to that O and to the next in Å, the furthest move of an atom of the film in Å, and the energy. Energies are in eV, over the table's lowest.", "rows": ["72 GaZn3 0.984 2.00 1.2 0.56", "73 In2Ga2 1.004 1.60 0.8 1.07", "74 Ga2Zn 0.978 2.13 0.4 1.41", "75 InGaZn2 1.037 1.53 1.3 0.83", "76 InGa2Zn 0.972 2.14 0.8 1.48", "77 In2GaZn 0.996 1.73 0.9 1.00", "78 InGaZn 1.008 1.75 0.3 0.84", "79 Ga2Zn2 1.025 1.59 0.9 1.42", "80 In2GaZn 0.974 2.25 0.3 0.75", "81 In3Zn 0.996 1.76 0.9 0.87", "82 In2GaZn 0.994 1.65 0.5 0.86", "83 InGaZn 1.024 1.58 0.4 0.38", "84 InZn3 0.987 1.83 1.0 0.51", "85 In2Zn2 0.970 2.40 1.1 0.79", "86 InGaZn 1.002 1.71 1.3 0.80", "87 In2Ga 0.971 2.08 0.3 0.53", "88 In2Ga 1.024 1.61 0.3 0.63", "89 In2Ga 0.974 2.38 0.3 1.39", "90 In2GaZn 1.003 1.66 1.1 0.54", "91 In3Ga 0.975 2.31 0.7 0.85", "92 In3Zn 1.001 1.71 0.5 1.29", "93 InZn3 0.969 2.46 0.4 0.68", "94 Ga2Zn 0.982 2.39 0.8 0.96", "95 InGaZn 0.970 2.68 0.2 1.03", "96 InGaZn 0.971 2.63 0.2 0.22", "97 InZn3 0.989 1.77 1.2 0.51", "98 In3Ga 0.979 1.85 0.8 1.25", "99 InGaZn2 0.987 1.74 0.3 0.78", "100 Ga3 0.980 1.76 0.6 0.78", "102 In3Zn2 0.987 1.82 0.5 0.57", "103 Ga2Zn2 0.993 1.58 0.6 1.09", "104 InGaZn 0.979 2.00 1.2 0.69", "105 Ga3 0.977 2.33 0.4 0.40", "106 In2Ga 0.996 1.87 0.9 0.69", "107 InGaZn2 1.013 1.59 0.6 1.08", "109 In2Ga 0.987 2.10 0.3 1.30", "110 InGaZn2 1.011 1.59 0.5 0.97", "111 In3Zn 1.050 1.47 1.0 0.62", "112 GaZn2 1.009 1.65 1.1 0.66", "113 In2Ga 0.989 1.80 0.3 0.55", "114 GaZn3 1.000 1.64 1.0 1.06", "115 InGa2Zn 1.023 1.57 0.6 1.42", "116 GaZn2 1.034 1.60 0.5 0.39", "117 GaZn2 0.977 2.31 0.4 0.54", "118 Ga2Zn 0.986 1.89 0.8 1.06", "119 InGaZn2 1.055 1.43 0.9 0.55", "120 Ga2Zn 1.011 1.71 0.4 0.84", "121 In2Zn2 0.989 1.84 0.7 0.66", "122 Ga2Zn 0.975 2.17 1.2 0.71", "123 In4 1.013 1.58 0.4 1.00", "124 In2Ga 0.982 2.00 0.7 1.12", "125 In2Ga 1.042 1.53 0.5 1.16", "126 InGaZn2 0.982 1.89 1.3 1.25", "127 In3Zn2 0.985 2.13 1.0 1.21", "128 InGa2 0.975 2.08 1.1 1.01", "129 InZn2 0.970 2.32 0.4 0.72", "130 GaZn2 0.979 2.02 1.2 0.01", "131 In3Zn 0.982 1.77 0.4 0.89", "132 InZn3 0.993 1.95 1.1 1.06", "133 InGaZn2 0.986 1.96 0.7 0.76", "134 In2Ga 0.976 2.04 0.2 0.65", "135 InGaZn 1.009 1.72 0.9 0.66", "136 In2Ga 1.034 1.49 0.8 0.52", "137 In2Zn2 0.975 2.09 1.4 0.45", "138 In2GaZn 0.982 2.14 0.8 1.56", "139 Ga2Zn 0.997 1.76 0.3 0.12", "140 In2Zn2 0.974 2.05 2.1 0.00", "141 InGa2Zn 1.011 1.76 1.5 1.05", "142 Ga2Zn 0.978 2.28 0.4 1.27", "143 InGa2 0.988 2.07 0.3 0.96", "144 In2GaZn 0.983 1.81 0.5 1.27", "145 In2GaZn 0.987 1.93 0.8 0.97", "146 In2Ga 1.000 1.77 0.3 1.21", "147 InGaZn2 1.003 1.68 0.8 0.75", "148 InGa2Zn 1.004 1.75 0.7 0.98", "149 InGa2 1.007 1.69 0.8 0.77", "150 In2GaZn 1.010 1.65 0.6 1.36", "151 InZn3 0.969 2.19 0.4 1.12", "152 In2GaZn 1.006 1.63 0.5 1.17", "153 Ga2Zn 1.002 1.67 1.2 0.20", "154 InGaZn 0.972 2.10 1.2 0.46", "155 In3Zn 0.987 1.76 0.7 0.83", "156 In2Ga 0.981 2.01 0.5 0.52", "157 InGaZn 0.978 2.56 0.5 1.04", "158 Ga2Zn 0.993 1.78 0.3 1.48", "159 In2GaZn 0.972 2.38 1.1 0.97", "160 In2Ga 0.972 2.32 0.2 0.57", "161 InGaZn 0.984 1.94 0.8 0.77", "162 InGaZn 1.009 1.59 0.8 0.47", "163 InGaZn 1.029 1.52 0.8 0.24", "164 InGaZn 0.974 1.93 0.8 0.18", "165 In2Zn 0.971 2.50 0.4 0.29", "166 InGa2Zn 0.985 2.17 1.6 1.57", "167 In4 0.973 2.15 0.5 0.87"], "mean_eV": 0.83, "standard_deviation_eV": 0.36, "mean_by_metals_eV": {"GaZn2": "0.40 at 4 sites", "In2Zn2": "0.47 at 4 sites", "InGaZn": "0.60 at 13 sites", "InZn3": "0.78 at 5 sites", "In2Ga": "0.83 at 13 sites", "InGaZn2": "0.87 at 8 sites", "Ga2Zn": "0.90 at 9 sites", "In3Zn": "0.90 at 5 sites", "InGa2": "0.91 at 3 sites", "In2GaZn": "1.04 at 10 sites", "InGa2Zn": "1.30 at 5 sites"}}, "O_on_which_no_minimum_was_kept": {"In2Ga2": 1, "InGa2Zn": 1}, "cell's_gap_eV": {"r²SCAN": 1.48, "HSE06": 2.6, "DD-PBE0": 3.58, "HISS": 3.5, "HSE06, relaxed": 2.66}, "lowest_at_charge_+1": [{"site": "O 140 (In2Zn2)", "its_metals_in_the_perfect_film_(and_how_many_O_each_has)": "Zn at 1.91 Å (4 O), In at 2.10 Å (5 O), Zn at 2.14 Å (5 O), In at 2.31 Å (5 O)", "hydrogen_is": "a hydroxyl", "hydrogen": [{"nearest_O_Å": 0.973, "next_O_Å": 2.05, "between_those_O_Å": 2.94, "nearest_O's_metals": "In at 2.15 Å (5 O), Zn at 2.30 Å (5 O), In at 2.42 Å (5 O)", "Bader_charge_e": 0.6}], "H's_wavenumbers_cm⁻¹": [3606, 971, 697], "film's_change": {"furthest_move": "Zn by 2.14 Å", "move_over_0.5_Å": "2 Zn and 1 In", "bonds_broken": "1 In–O and 3 Zn–O", "bonds_made": "1 In–O and 4 Zn–O"}, "atoms_within_3.5_Å_xyz": "H 0.00 0.00 0.00; O -0.78 -0.55 0.21; O 0.87 1.51 -1.09; Zn 1.28 -0.04 -2.24; In -2.26 -0.15 -1.29; In -0.94 0.03 2.55; O 1.12 0.20 2.51; Zn -0.44 -2.64 1.12; O -0.56 -0.58 -2.80; O -1.43 1.88 1.81; O 2.47 -1.18 -1.25; Ga -0.40 2.65 -1.77; O 1.50 -2.63 1.56; Ga 2.48 2.28 -0.57; O -2.00 1.79 -2.11; O -1.91 -1.78 2.29", "formation_energy_eV": {"r²SCAN": -1.21, "HSE06": -1.07, "DD-PBE0": -0.7, "HISS": -0.88, "HSE06, relaxed": -1.04}}, {"site": "O 130 (GaZn2)", "its_metals_in_the_perfect_film_(and_how_many_O_each_has)": "Ga at 1.83 Å (4 O), Zn at 1.97 Å (4 O), Zn at 2.02 Å (4 O)", "hydrogen_is": "a hydroxyl", "hydrogen": [{"nearest_O_Å": 0.979, "next_O_Å": 2.02, "between_those_O_Å": 2.99, "nearest_O's_metals": "Ga at 1.88 Å (4 O), Zn at 2.04 Å (4 O)", "Bader_charge_e": 0.6}], "H's_wavenumbers_cm⁻¹": [3473, 1158, 739], "film's_change": {"furthest_move": "Zn by 1.16 Å", "move_over_0.5_Å": "2 Zn", "bonds_broken": "1 In–O and 2 Zn–O", "bonds_made": "1 In–O and 3 Zn–O"}, "atoms_within_3.5_Å_xyz": "H 0.00 0.00 0.00; O -0.74 0.50 -0.40; O 1.39 -1.22 0.80; Ga -1.44 -0.56 -1.79; Zn -0.14 2.42 -0.05; O -0.58 -2.11 -1.15; Zn -0.25 -2.38 0.81; O 1.71 1.93 -0.36; Ga 1.87 1.15 -1.97; O -0.63 -1.55 2.53; Ga 1.35 -0.70 2.63; O 1.61 -0.64 -2.54; Ga 1.15 -2.31 -1.83; O -2.10 1.25 2.49", "formation_energy_eV": {"r²SCAN": -1.19, "HSE06": -1.07, "DD-PBE0": -0.7, "HISS": -0.86, "HSE06, relaxed": -1.04}}], "lowest_H⁻_at_charge_−1,_from_152_starts": [{"hydrogen_is": "H on metal", "hydrogen": [{"nearest_O_Å": 2.458, "its_metals": "Zn at 1.73 Å (4 O), In at 1.87 Å (5 O)", "Bader_charge_e": -0.47}], "H's_wavenumbers_cm⁻¹": [1567, 953, 622], "film's_change": {"furthest_move": "O by 0.72 Å", "move_over_0.5_Å": "1 O", "bonds_broken": "1 Zn–O"}, "atoms_within_3.5_Å_xyz": "H 0.00 0.00 0.00; Zn -0.60 0.19 -1.61; In -0.75 -0.48 1.65; O 1.31 1.09 -1.77; Zn 1.37 1.77 1.26; O 1.63 -1.70 -1.10; O -2.36 -1.19 0.40; Ga 2.58 -0.09 -0.96; O -1.93 1.39 1.44; O -2.11 1.55 -1.21; O 0.87 -1.95 1.95; O 0.70 0.70 2.72; O 0.36 2.93 0.09; O 2.82 0.49 0.77; Ga -1.44 2.63 0.21; O -1.34 -1.53 -2.23; Ga 1.20 -2.78 0.31; Ga -1.82 -2.53 -0.74", "formation_energy_eV": {"r²SCAN": 0.79, "HSE06": 0.66, "DD-PBE0": 0.25, "HISS": 0.31, "HSE06, relaxed": 0.63}}, {"hydrogen_is": "H on metal", "hydrogen": [{"nearest_O_Å": 2.498, "its_metals": "Zn at 1.70 Å (3 O), In at 1.78 Å (4 O)", "Bader_charge_e": -0.42}], "H's_wavenumbers_cm⁻¹": [1776, 907, 482], "film's_change": {"furthest_move": "O by 1.13 Å", "move_over_0.5_Å": "2 O", "bonds_broken": "2 In–O and 1 Zn–O", "bonds_made": "2 In–O"}, "atoms_within_3.5_Å_xyz": "H 0.00 0.00 0.00; Zn 1.67 -0.33 -0.07; In -1.41 -0.25 1.05; O -0.81 1.59 -1.75; Ga -0.53 2.46 -0.13; O 1.39 -1.74 1.29; O 1.82 -0.65 -1.95; O 1.11 2.47 0.62; O -1.82 1.86 1.08; O -2.98 -0.28 -0.51; O -1.91 -2.35 1.10; Zn -0.06 -3.15 0.88; Zn 0.57 -2.01 -2.54; In 0.85 0.93 -3.06; O -0.03 -3.18 -1.14; O 3.30 0.82 0.12; O -1.49 -0.50 3.12", "formation_energy_eV": {"r²SCAN": 0.84, "HSE06": 0.69, "DD-PBE0": 0.26, "HISS": 0.31, "HSE06, relaxed": 0.67}}], "level_(+1/−1)_with_H⁻_alone_at_−1,_from_the_conduction_edge_eV": {"r²SCAN": 1.0, "HSE06": 0.87, "DD-PBE0": 0.47, "HISS": 0.59, "HSE06, relaxed": 0.84}, "methods_agree_on_its_sign": true, "lowest_hydroxyls_beside_two_trapped_electrons_at_charge_−1,_from_393_starts": [{"hydrogen_is": "a hydroxyl", "hydrogen": [{"nearest_O_Å": 0.98, "next_O_Å": 2.01, "between_those_O_Å": 2.97, "nearest_O's_metals": "Zn at 1.97 Å (4 O), Ga at 2.13 Å (5 O), Ga at 2.28 Å (5 O)", "Bader_charge_e": 0.62}], "trapped_electrons": {"of_the_highest_filled_level": "Zn with 3 O has 16% (and gains 0.40 e), Zn with 3 O has 13% (and gains 0.33 e), In with 5 O has 12% (and gains 0.43 e)", "closest_of_those_metals": "Zn–Zn at 2.49 Å, against 3.05 in the perfect film"}, "H's_wavenumbers_cm⁻¹": [3462, 977, 776], "film's_change": {"furthest_move": "O by 2.63 Å", "move_over_0.5_Å": "2 O", "bonds_broken": "2 In–O and 3 Zn–O", "bonds_made": "1 In–O, 1 Ga–O and 1 Zn–O"}, "atoms_within_3.5_Å_xyz": "H 0.00 0.00 0.00; O 0.03 -0.55 0.81; O 0.36 0.80 -1.81; Zn -1.02 -2.21 0.90; Ga 0.62 0.64 2.47; Zn -1.18 -0.24 -2.56; Ga 1.93 -1.76 1.11; O 1.03 2.19 1.53; O -2.66 -0.05 -1.44; In 2.16 -0.24 -2.14; O 2.69 -1.41 -0.52; O 2.07 -0.51 2.41; O -2.07 2.47 0.91; O 0.66 -3.24 0.92", "formation_energy_eV": {"r²SCAN": 0.53, "HSE06": 0.37, "DD-PBE0": 0.01, "HISS": 0.26, "HSE06, relaxed": 0.33}, "notes": ["The film doesn't go back once this form is undone, but in r²SCAN stays 1.88 eV over where it began, which could hide a gain of its own."]}, {"hydrogen_is": "a hydroxyl", "hydrogen": [{"nearest_O_Å": 0.966, "next_O_Å": 2.62, "between_those_O_Å": 2.82, "nearest_O's_metals": "Ga at 1.94 Å (5 O), Zn at 2.04 Å (4 O)", "Bader_charge_e": 0.57}], "trapped_electrons": {"of_the_highest_filled_level": "In with 3 O has 39% (and gains 0.96 e)"}, "H's_wavenumbers_cm⁻¹": [3744, 834, 670], "film's_change": {"furthest_move": "In by 2.41 Å", "move_over_0.5_Å": "2 In and 2 O", "bonds_broken": "4 In–O", "bonds_made": "3 In–O and 1 Zn–O"}, "atoms_within_3.5_Å_xyz": "H 0.00 0.00 0.00; O 0.20 -0.08 -0.94; Ga -0.42 1.53 -1.83; Zn -1.16 -1.29 -1.86; O -0.22 2.60 -0.21; O 0.85 1.25 2.47; O -2.07 1.44 1.60; O -2.71 -0.96 -0.86; In 2.94 -0.42 0.70; O 0.63 -1.89 2.33; Ga 0.81 2.69 1.25; Ga -2.17 2.61 0.14; Ga 0.59 -0.38 3.35; O -1.01 0.18 -3.31; O -2.17 2.13 -1.69; O -2.45 -1.61 1.88", "formation_energy_eV": {"r²SCAN": 0.53, "HSE06": 0.36, "DD-PBE0": -0.04, "HISS": 0.15, "HSE06, relaxed": 0.31}, "notes": ["Here, in r²SCAN, the highest filled level lies over the conduction edge or within 0.3 eV of it, so in a larger cell the band may take its electrons.", "The film doesn't go back once this form is undone, but in r²SCAN stays 0.42 eV over where it began, which could hide a gain of its own."]}, {"hydrogen_is": "a hydroxyl", "hydrogen": [{"nearest_O_Å": 0.969, "next_O_Å": 2.7, "between_those_O_Å": 3.58, "nearest_O's_metals": "Ga at 1.91 Å (4 O), Zn at 2.08 Å (4 O), In at 2.65 Å (4 O)", "Bader_charge_e": 0.6}], "trapped_electrons": {"of_the_highest_filled_level": "In with 4 O has 38% (and gains 0.94 e)"}, "H's_wavenumbers_cm⁻¹": [3705, 889, 588], "film's_change": {"furthest_move": "In by 2.41 Å", "move_over_0.5_Å": "1 In, 3 Zn, 1 Ga and 5 O", "bonds_broken": "4 In–O, 2 Ga–O and 3 Zn–O", "bonds_made": "1 In–O, 1 Ga–O and 3 Zn–O"}, "atoms_within_3.5_Å_xyz": "H 0.00 0.00 0.00; O -0.20 -0.29 0.90; Ga -1.97 -1.01 1.04; Zn 0.34 1.12 2.33; O 1.68 1.08 -1.81; In 0.82 -2.72 1.09; O -2.82 -1.11 -0.52; O -0.91 2.50 1.95; O -1.46 1.53 -2.76", "formation_energy_eV": {"r²SCAN": 0.59, "HSE06": 0.4, "DD-PBE0": 0.0, "HISS": 0.1, "HSE06, relaxed": 0.34}, "notes": ["Here, in r²SCAN, the highest filled level lies over the conduction edge or within 0.3 eV of it, so in a larger cell the band may take its electrons.", "The film doesn't go back once this form is undone, but in r²SCAN stays 0.72 eV over where it began, which could hide a gain of its own."]}], "that_level_with_the_lower_of_H⁻_and_a_hydroxyl_beside_two_trapped_electrons_eV": {"r²SCAN": 0.87, "HSE06": 0.71, "DD-PBE0": 0.33, "HISS": 0.49, "HSE06, relaxed": 0.68}, "methods_agree_on_that_one's_sign": true, "notes": ["The defect was undone at 58 minima of charge +1, and the film gained under 0.05 eV at each."], "run_times": ["rough r²SCAN relaxations of a search, in our DFT code, 158 runs (168 to 169 atoms): 127 to 2,902 s each on 4 vCPUs (AMD EPYC, Intel Xeon).", "r²SCAN single points at the search's sites, with the search for lower states, in our DFT code, 3 runs (169 atoms): 77 to 107 s each on one H200.", "r²SCAN single points at the search's sites, with the search for lower states, in our DFT code (169 atoms): 94 s on one H100.", "rough r²SCAN relaxations of a search, in our DFT code, 16 runs (169 atoms): 14 to 55 s each on one H200.", "rough r²SCAN relaxations of a search, in our DFT code, 4 runs (169 atoms): 26 to 44 s each on one H100.", "r²SCAN relaxation and single point, in our DFT code, 10 runs (168 to 169 atoms): 12 to 20 s each on one H200.", "single points in HSE06, DD-PBE0, HISS, with the search for lower states, in our DFT code, 16 runs (168 to 169 atoms): 37 to 52 s each on one H200.", "HSE06 relaxation and single point, in our DFT code, 7 runs (168 to 169 atoms): 20 to 25 s each on one H200.", "single points in HSE06, DD-PBE0, HISS, with the search for lower states, in our DFT code, 15 runs (169 atoms): 40 to 74 s each on one H100.", "rough r²SCAN relaxations of a search, in our DFT code (168 atoms): 44 s on 8 vCPUs (AMD EPYC).", "single points in r²SCAN, HSE06, DD-PBE0, HISS, with the search for lower states, in our DFT code (168 atoms): 123 s on one H200.", "single points in HSE06, with the search for lower states, in our DFT code (168 atoms): 37 s on one H200.", "HSE06 relaxation and single point, in our DFT code, 7 runs (169 atoms): 23 to 29 s each on one H100.", "the whole cell's rough r²SCAN force constants, by finite differences, in our DFT code, 14 runs (169 atoms): 132 to 197 s each on one H200.", "the whole cell's rough r²SCAN force constants, by finite differences, in our DFT code, 10 runs (169 atoms): 137 to 189 s each on one H100.", "r²SCAN saddle search and single point, in our DFT code, 4 runs (169 atoms): 13 to 17 s each on one H100.", "HSE06 saddle search and single point, in our DFT code, 7 runs (169 atoms): 27 to 46 s each on one H200.", "r²SCAN saddle search and single point, in our DFT code, 7 runs (169 atoms): 13 to 20 s each on one H200.", "HSE06 saddle search and single point, in our DFT code, 10 runs (169 atoms): 28 to 77 s each on one H100.", "the molecule H₂ in each method, in our DFT code (2 atoms): 52 s on one H200.", "r²SCAN saddle search and single point, in our DFT code, 6 runs (169 atoms): 199 to 464 s each on 8 vCPUs (AMD EPYC, Intel Xeon).", "r²SCAN relaxation and single point, in our DFT code, 7 runs (168 to 169 atoms): 152 to 697 s each on 8 vCPUs (AMD EPYC, Intel Xeon).", "r²SCAN force constants by finite differences, in our DFT code (169 atoms): 19 s on one H100.", "r²SCAN force constants by finite differences, in our DFT code, 8 runs (169 atoms): 10 to 21 s each on one H200.", "r²SCAN force constants by finite differences, in our DFT code, 3 runs (169 atoms): 791 to 1,095 s each on 8 vCPUs (Intel Xeon)."]}